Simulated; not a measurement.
{"formula": "Sc2MnSnC", "space_group": "P4/mmm", "property": "plasma frequency and Fermi velocity", "method": {"name": "r²SCAN", "program": "The DFT code and BoltzTraP2 26.3.1", "known_error": "In our tests on 28 metals, its plasma frequencies missed the measured ones by 13% in the median and were mostly too high, most of all in the magnets Fe and FeSn, at 1.7 and 2.6 times the measured."}, "notes": ["BoltzTraP2 interpolated the bands from 539 irreducible k-points. The sums over the Fermi surface are at 300 K, without spin–orbit coupling, averaged over magnetic domains. The plasma frequency is Drude's, unscreened. All electrons are taken to have one mean free path λ, which isn't calculated. Correlations that make electrons heavier are left out.", "These are the figures of the magnetic order that is given, and can change much with that order.", "The remaining notes are on the crystal's structure and ground state.", "r²SCAN can give a metal moments that are too large, or that the real one lacks, and can choose the wrong order."], "caution": "The crystal's structure or ground state is in some doubt; see the notes after the results.", "structure": {"cell": {"a": 4.568, "c": 4.097}, "sites": [["Sc", "2e", 0, 0.5, 0.5], ["Mn", "1a", 0, 0, 0], ["Sn", "1c", 0.5, 0.5, 0], ["C", "1b", 0, 0, 0.5]], "relaxed_in": "r²SCAN", "starting_structure": "a calculated one from the Alexandria database"}, "values": {"plasma_frequency_eV": 1.75, "rms_fermi_velocity_1e5_m_per_s": 3.38, "resistivity_times_mean_free_path_1e-16_ohm_m2": 60.1, "lowest_plasma_frequency_eV": 1.63, "highest_plasma_frequency_eV": 1.95, "resistivity_times_mean_free_path_along_best_axis_1e-16_ohm_m2": 49.7, "resistivity_times_mean_free_path_along_worst_axis_1e-16_ohm_m2": 67.1}, "ground_state": {"method": "r²SCAN", "program": "dft", "energy_above_hull_meV_per_atom": 0, "magnetic_order": "antiferromagnetic"}, "notes_on_the_results": {"notes": ["The plasma frequency is 1.63 eV in the ab plane and 1.95 along c, with a root mean square of 1.75. On their own k-mesh, these sums have 0.17 states per eV and atom at the Fermi level.", "The resistivity times λ is 67.1 × 10⁻¹⁶ Ω m² in the ab plane and 49.7 along c, with a harmonic mean of 60.1.", "The remaining notes are on the crystal's structure and ground state.", "In its magnetic order, a distortion strains the crystal by up to 0.3%, which is averaged out in the structure that is given."]}, "run_times": {"this_property": ["r²SCAN single point with band energies, 5 runs (10 atoms, 512 k-points, spin-polarised): from 18 s (bands at 84 k-points) to 38 s (bands at 320 k-points) on 16 vCPUs (AMD EPYC), summing to 2.3 min.", "BoltzTraP2, band interpolation and Boltzmann transport, 3 runs (10 atoms, 10 bands): from 4 s (84 irreducible k-points) to 6 s (539 irreducible k-points) on 4 vCPUs (AMD EPYC), summing to 14 s.", "Together these used 37 vCPU-minutes."]}}